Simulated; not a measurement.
{"formula": "SrGa2B2O7", "space_group": "Cmcm", "property": "surface energy and band edges", "of": {"face": "(1 1 0)", "termination": "O, with GaO2 at 0.16 Å beneath it as cut"}, "method": {"name": "r²SCAN on a slab, with HSE06 for the band edges that are marked so", "program": "dft", "known_error": "In our tests on ten faces, ionisation energies were on average 0.4 eV off in HSE06 and 0.8 in r²SCAN, and up to 1.1 and 1.7 too low (MgO), and seven faces' affinities 0.3 and 0.4 eV off on average, and up to 0.9 and 1.2; the surface energy is untested."}, "notes": ["The cut parts groups that share a corner in the crystal, and leaves the bridging O on only one of them. Such a face may bond again in a way that wasn't found, and lie much lower.", "The band edges are the crystal's own, and leave out the face's states in the gap.", "The cut breaks 9.7 Sr–O (2.59 Å) and 4.9 Ga–O (1.84 Å) bonds per nm², for the two new faces together.", "The slab is bare and stoichiometric. A learned potential (PET-OMat) chose its cut and starting positions, from which r²SCAN relaxed it, with its middle held. A reconstruction may have been missed.", "The remaining notes are on the crystal's structure and ground state.", "The gap in r²SCAN is typically 20 to 30% too narrow, by our tests."], "caution": "Some of these results are doubtful; see the notes after them.", "values": {"surface_energy_J_per_m2": 1.03, "ionisation_energy_eV": 7.05, "electron_affinity_eV": 2.19, "ionisation_energy_hse06_eV": 7.86, "electron_affinity_hse06_eV": 1.84, "gap_at_face_eV": 4.32, "filled_surface_states_above_valence_top_eV": 0.53, "tensile_surface_stress_averaged_over_directions_N_per_m": 0.2, "outer_atoms_move_out_from_slab_middle_A": {"O": -0.12}}, "structure": {"cell": {"a": 11.71, "b": 8.372, "c": 5.702}, "sites": [["Sr", "4c", 0, 0.1835, 0.25], ["Ga", "8g", 0.2091, 0.9157, 0.25], ["B", "8g", 0.1093, 0.5961, 0.25], ["O", "4c", 0, 0.6624, 0.25], ["O", "8e", 0.1298, 0, 0], ["O", "8g", 0.1303, 0.4353, 0.25], ["O", "8g", 0.1996, 0.6965, 0.25]], "relaxed_in": "r²SCAN", "starting_structure": "a measured one from the Crystallography Open Database", "slab": {"atoms": 144, "thickness_A": 20.4, "surface_cell": {"a": 5.7, "b": 14.4, "gamma": 90.0}}}, "ground_state": {"method": "r²SCAN", "program": "dft", "energy_above_hull_meV_per_atom": 5, "magnetic_order": "none"}, "notes_on_the_results": {"notes": ["Relaxing doubles the face's cell.", "It moves O atoms by up to 1.2 Å, so the values are of a face that has rearranged, and may no longer end as it was cut.", "The surface stress isn't converged with thickness: a thinner slab gives 0.0 N/m."]}, "run_times": {"this_property": ["The learned potential PET-OMat, first guess at the structure, which DFT may not use (24 atoms): 8 s on 4 vCPUs (Intel Xeon).", "The learned potential PET-OMat, screening and relaxations of candidate slabs, 3 runs (at most 128 atoms): from 2.8 min (1 face) to 13 min (13 faces) on 16 vCPUs, summing to 20 min.", "r²SCAN relaxation in a fixed cell, 5 runs (6 k-points, cell with vacuum): from 52 s (96 atoms, 6 steps) to 2.7 min (144 atoms, 12 steps) on 16 vCPUs (AMD EPYC), summing to 8.7 min.", "r²SCAN relaxation in a fixed cell (72 atoms, 6 k-points, cell with vacuum, 7 steps): 4 s on one H100 GPU.", "r²SCAN single point, 8 runs (cell with vacuum): from 17 s (72 atoms, 9 k-points) to 94 s (144 atoms, 8 k-points) on 16 vCPUs (AMD EPYC), summing to 6.1 min.", "r²SCAN single point, 3 runs: from 24 s (48 atoms, 30 k-points) to 42 s (48 atoms, 32 k-points) on 4 vCPUs (Intel Xeon), summing to 91 s.", "r²SCAN single point with band energies, 3 runs (cell with vacuum): from 2.4 min (120 atoms, 9 k-points, bands at 17 k-points) to 3.5 min (144 atoms, 8 k-points, bands at 18 k-points) on 16 vCPUs (AMD EPYC), summing to 8.4 min.", "r²SCAN single point with band energies (24 atoms, 36 k-points, bands at 1 k-point): 11 s on 4 vCPUs (AMD EPYC).", "HSE06 single point (24 atoms, 36 k-points): 29 s on 16 vCPUs (AMD EPYC).", "HSE06 single point (96 atoms, 3 k-points, cell with vacuum): 24 min on 32 vCPUs (AMD EPYC).", "HSE06 single point (72 atoms, 4 k-points, cell with vacuum): 99 min on 16 vCPUs (AMD EPYC).", "Together these used 51 vCPU-hours and 4 s of an H100.", "These runs were for 3 cuts of its faces together."]}}